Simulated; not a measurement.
{"formula": "LiCo8O16", "space_group": "P1", "property": "orbital make-up of the electronic states", "method": {"name": "r²SCAN+U (U = 2.3 eV on Co), with Löwdin's projections of the states", "program": "our DFT code", "known_error": "In our tests on eleven compounds of Cr to Ni, VASP's U, which acts on other orbitals than our DFT code's, gave the d states 1 to 9 points more of the valence edge, in one made the lowest empty state another band's, and moved the d states' centre up by up to 0.4 eV and the anion's p down by up to 0.6 in the five where those were compared, while another choice of orbitals often changes a share by 10 to 60% of itself."}, "notes": ["Our DFT code projects the states on free atoms' orbitals, made orthogonal by Löwdin's method, and our own script averages over energy, so counts and shares are approximate.", "A shell's centre is the mean energy of the middle 80% of its filled states, over all its element's atoms, and its marks are the means around their 10% and 90% points. Its count includes its share of the bonds, so a formally empty shell has one too.", "What a shell has below the lowest energy that is counted, as in the 2s bands of N, O and F, is left out, so its count can be short.", "Energies are from the valence-band top, and states are counted down to −12 eV. A shell may have gaps between its marks, so its centre is a mean and needn't be a level. Weight in a distant band can pull a mark far out, and the centre too.", "The U lowers the filled states of the shell that it acts on and raises the empty ones, so these figures depend on its size.", "The shares of the highest filled and the lowest empty state are means over any states that are degenerate with them. Those within 0.3 eV can differ, since a flatter band nearby can outweigh that state.", "The rest of the states lies in shells that aren't named, such as most elements' outer s, or in no orbital, as between the atoms. Most metals' empty p shells aren't projected on, so their neighbours' counts and shares take in part of that weight.", "The remaining notes are on the crystal's structure and ground state.", "In our tests on oxides, the gap in r²SCAN with a U missed measured ones by 0.5 eV on average, and was about as often too wide as too narrow.", "r²SCAN+U can choose the wrong magnetic order, or give one to a crystal that really has none.", "With a U, an order of the d orbitals can distort a crystal far more than it really does."], "caution": "The crystal's structure or ground state is in some doubt; see the notes after the results.", "structure": {"cell": {"a": 6.363, "b": 6.436, "c": 7.418, "alpha": 75.52, "beta": 65.9, "gamma": 70.79}, "sites": [["Li", "1a", 0, 0, 0], ["Co", "1a", 0.0646, 0.4488, 0.8149], ["Co", "1a", 0.1833, 0.3186, 0.4426], ["Co", "1a", 0.3139, 0.1969, 0.0652], ["Co", "1a", 0.441, 0.0723, 0.6896], ["Co", "1a", 0.5527, 0.9383, 0.3209], ["Co", "1a", 0.6794, 0.8142, 0.9456], ["Co", "1a", 0.8097, 0.6935, 0.5696], ["Co", "1a", 0.9265, 0.5634, 0.1974], ["O", "1a", 0.1192, 0.1896, 0.7121], ["O", "1a", 0.1273, 0.5754, 0.5511], ["O", "1a", 0.2396, 0.0646, 0.3318], ["O", "1a", 0.2471, 0.4493, 0.1798], ["O", "1a", 0.359, 0.945, 0.9565], ["O", "1a", 0.3807, 0.3278, 0.8004], ["O", "1a", 0.4925, 0.8142, 0.5867], ["O", "1a", 0.4997, 0.1973, 0.424], ["O", "1a", 0.6145, 0.6818, 0.2145], ["O", "1a", 0.6282, 0.0704, 0.0556], ["O", "1a", 0.7486, 0.5592, 0.8307], ["O", "1a", 0.7504, 0.9479, 0.6769], ["O", "1a", 0.8674, 0.4364, 0.4619], ["O", "1a", 0.873, 0.8231, 0.298], ["O", "1a", 0.9967, 0.3068, 0.079], ["O", "1a", 0.9977, 0.7015, 0.9346]], "relaxed_in": "r²SCAN+U (U = 2.3 eV on Co)", "starting_structure": "a calculated one from the Materials Project"}, "values": {"filled_shells": {"Co 3d": {"electrons_per_atom": 6.9, "centre_eV": -3.35, "lower_mark_eV": -5.9, "upper_mark_eV": -0.7}, "O 2p": {"electrons_per_atom": 4.8, "centre_eV": -3.03, "lower_mark_eV": -5.8, "upper_mark_eV": -0.6}}, "shares_within_0.3_eV_of_the_valence_band_top_percent": {"Co 3d": 50, "O 2p": 49, "the rest": 1}, "shares_within_0.3_eV_of_the_conduction_band_bottom_percent": {"Co 3d": 84, "O 2p": 14, "the rest": 2}, "shares_of_the_highest_filled_state_percent": {"O 2p": 55, "Co 3d": 44, "the rest": 1}, "shares_of_the_lowest_empty_state_percent": {"Co 3d": 92, "O 2p": 7, "the rest": 2}, "other_spins_edge_below_the_valence_band_top_eV": 0.08, "other_spins_edge_above_the_conduction_band_bottom_eV": 0.09, "top_and_bottom_have_opposite_spins": true}, "ground_state": {"method": "r²SCAN+U", "program": "our DFT code", "energy_above_hull_meV_per_atom": 149, "magnetic_order": "ferrimagnetic", "kind_of_order_is_decided_in_this_method": false}, "notes_on_the_results": {"notes": ["The remaining notes are on the crystal's structure and ground state.", "The crystal's relaxation began in space group P-1 with 25 atoms in the primitive cell, and didn't keep that symmetry.", "The magnetic order is undecided, since the lowest states are too close to rank with confidence.", "The electrons with a U may settle in several states, and this is the lowest that a search found in this cell."]}, "run_times": {"this_property": ["Our DFT code, r²SCAN+U single point with density of states (25 atoms, 80 k-points, 810-point k-mesh for the density of states, spin-polarised): 11 min on 16 vCPUs (Intel Xeon)."]}}